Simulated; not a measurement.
{"formula": "Ca6PoSe5", "space_group": "C2/m", "property": "Bader charges", "method": {"name": "r²SCAN+rVV10, with Bader's analysis of the density", "program": "our DFT code", "known_error": "In our tests on over 100 crystals, our DFT code's and VASP's mean charges of an element differed by 0.01 e in the median, and by about 0.3 e at most, in perchlorates, where our DFT code's match a calculation with all the electrons."}, "notes": ["A Bader charge is not an oxidation state: in a salt it's usually smaller, and in an alloy it also counts how the atoms share the space.", "Our own script averages the atoms' charges, and gives any maximum of the density on a bond between two like atoms of a non-metal or metalloid to those atoms.", "The values leave out spin–orbit coupling.", "The remaining notes are on the crystal's structure and ground state.", "Nearly all the compounds of Po from which the hull is built are copies of like elements' compounds, so a missing competing phase is likelier than usual.", "Without spin–orbit coupling, the gap in r²SCAN+rVV10 of a compound of Pb, Bi or Po can be far wider than the real one, as it is in PbTe and Bi₂Te₃.", "With spin–orbit coupling a gap in r²SCAN+rVV10 is usually too narrow, so it needn't be nearer the real one than the gap without."], "values": {"mean_charges_e": {"Ca": 1.49, "Po": -1.39, "Se": -1.51}, "mean_basin_volumes_Å3": {"Ca": 14.1, "Po": 47.2, "Se": 38.9}}, "structure": {"cell": {"a": 7.368, "b": 12.753, "c": 7.359, "beta": 109.52}, "sites": [["Ca", "4i", 0.2621, 0, 0.7425], ["Ca", "8j", 0.2402, 0.3257, 0.7439], ["Po", "2a", 0, 0, 0], ["Se", "2d", 0, 0.5, 0.5], ["Se", "4g", 0, 0.3334, 0], ["Se", "4h", 0, 0.1644, 0.5]], "relaxed_in": "r²SCAN+rVV10", "starting_structure": "a guess, made by putting other elements into another crystal's structure, with its cell estimated from like compounds, by learned potentials and a fit to DFT's volumes"}, "ground_state": {"method": "r²SCAN+rVV10", "program": "our DFT code", "energy_above_hull_meV_per_atom": 27, "magnetic_order": "none"}, "run_times": {"this_property": ["Our DFT code, r²SCAN+rVV10 single point with Bader charges (12 atoms, 5×5×5 k-mesh): 17 s on 16 vCPUs (Intel Xeon)."]}}